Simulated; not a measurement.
{"formula": "Lu2CoGa3", "space_group": "P-3m1", "property": "plasma frequency and Fermi velocity", "method": {"name": "r²SCAN", "program": "The DFT code and BoltzTraP2 26.3.1", "known_error": "In our tests on 28 metals, its plasma frequencies missed the measured ones by 13% in the median and were mostly too high, most of all in the magnets Fe and FeSn, at 1.7 and 2.6 times the measured."}, "notes": ["These are the figures of the magnetic order that is given, and can change much with that order.", "The remaining notes are on the crystal's structure and ground state.", "A real form can lie above another if it is made at high pressure or temperature. DFT can also misrank two forms, as r²SCAN puts rutile above anatase, and hcp Co above bcc.", "r²SCAN puts the magnetic metals Cr, Fe and Co too low in energy beside many of their compounds, so one that has been made can seem unstable, most of all where that element is among its competing phases.", "r²SCAN can give a metal moments that are too large, or that the real one lacks, and can choose the wrong order."], "caution": "Some of these results are doubtful; see the notes after them.", "structure": {"cell": {"a": 8.627, "c": 6.695}, "sites": [["Lu", "2c", 0, 0, 0.248], ["Lu", "6i", 0.4715, 0.5285, 0.2483], ["Co", "2d", "1/3", "2/3", 0.6006], ["Co", "2d", "1/3", "2/3", 0.9591], ["Ga", "6i", 0.1703, 0.8297, 0.5464], ["Ga", "6i", 0.1719, 0.8281, 0.9505]], "relaxed_in": "r²SCAN", "starting_structure": "a measured one from the Crystallography Open Database"}, "values": {"plasma_frequency_eV": null, "rms_fermi_velocity_1e5_m_per_s": null, "resistivity_times_mean_free_path_1e-16_ohm_m2": null}, "ground_state": {"method": "r²SCAN", "program": "dft", "energy_above_hull_meV_per_atom": 15, "magnetic_order": "antiferromagnetic"}, "notes_on_the_results": {"notes": ["The sums over the Fermi surface are at 300 K, without spin–orbit coupling, averaged over magnetic domains. The plasma frequency is Drude's, unscreened. All electrons are taken to have one mean free path λ, which isn't calculated. Correlations that make electrons heavier are left out. The figures below failed a check, so they are only a guide, and aren't given as values.", "The plasma frequency is 1.69 eV in the ab plane and 1.78 along c, with a root mean square of 1.72. The root-mean-square velocity is 2.66 × 10⁵ m/s. On their own k-mesh, these sums have 0.29 states per eV and atom at the Fermi level.", "The resistivity times λ is 48.5 × 10⁻¹⁶ Ω m² in the ab plane and 47.9 along c, with a harmonic mean of 48.3.", "These figures aren't quite converged: between the two densest k-meshes that were used, the lowest, the middle and the highest plasma frequency differ by 0.06, 0.12 and 0.08 eV, and their root mean square by 5%.", "These figures fail our check of the slopes at some points, where the interpolated ones are about 6% too shallow.", "The remaining notes are on the crystal's structure and ground state.", "The crystal's relaxation began in space group P6_3/mmc with 24 atoms in the primitive cell, and didn't keep that symmetry.", "Started from a learned potential's guess instead, DFT relaxes the crystal into another form, with space group P6_3/mmc and 18.15 Å³ per atom, which is 15 meV per atom lower.", "Another structure of this formula, a measured one (COD 1527419) in space group P6_3/mmc, lies 15 meV per atom below the crystal."]}, "run_times": {"this_property": ["r²SCAN single point with band energies, 20 runs (48 atoms, 144 k-points, spin-polarised): from 3.1 min (bands at 32 k-points) to 18 min (bands at 160 k-points) on 16 vCPUs, summing to 3.0 h.", "BoltzTraP2, band interpolation and Boltzmann transport, 5 runs (48 atoms): from 3 s (26 bands, 32 irreducible k-points) to 13 s (28 bands, 1,411 irreducible k-points) on 4 vCPUs (Intel Xeon), summing to 31 s.", "Together these used 48 vCPU-hours."]}}